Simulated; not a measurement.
{"formula": "Y2SnGe2", "space_group": "P4/mbm", "property": "plasma frequency and Fermi velocity", "method": {"name": "r²SCAN", "program": "The DFT code and BoltzTraP2 26.3.1", "known_error": "In our tests on 28 metals, its plasma frequencies missed the measured ones by 13% in the median and were mostly too high, most of all in the magnets Fe and FeSn, at 1.7 and 2.6 times the measured."}, "notes": ["BoltzTraP2 interpolated the bands from 240 irreducible k-points. The sums over the Fermi surface are at 300 K, without spin–orbit coupling. The plasma frequency is Drude's, unscreened. All electrons are taken to have one mean free path λ, which isn't calculated. Correlations that make electrons heavier are left out."], "structure": {"cell": {"a": 7.439, "c": 4.201}, "sites": [["Y", "4g", 0.1797, 0.6797, 0], ["Sn", "2b", 0, 0, 0.5], ["Ge", "4h", 0.3801, 0.8801, 0.5]], "relaxed_in": "r²SCAN", "starting_structure": "a calculated one from the Alexandria database"}, "values": {"plasma_frequency_eV": 3.61, "rms_fermi_velocity_1e5_m_per_s": 5.33, "resistivity_times_mean_free_path_1e-16_ohm_m2": 22.1, "lowest_plasma_frequency_eV": 3.31, "highest_plasma_frequency_eV": 3.74, "resistivity_times_mean_free_path_along_best_axis_1e-16_ohm_m2": 21.3, "resistivity_times_mean_free_path_along_worst_axis_1e-16_ohm_m2": 22.5}, "ground_state": {"method": "r²SCAN", "program": "dft", "energy_above_hull_meV_per_atom": 27, "magnetic_order": "none"}, "notes_on_the_results": {"notes": ["The plasma frequency is 3.74 eV in the ab plane and 3.31 along c, with a root mean square of 3.61. On their own k-mesh, these sums have 0.41 states per eV and atom at the Fermi level.", "The resistivity times λ is 22.5 × 10⁻¹⁶ Ω m² in the ab plane and 21.3 along c, with a harmonic mean of 22.1."]}, "run_times": {"this_property": ["r²SCAN single point with band energies (10 atoms, 192 k-points, bands at 48 k-points): 14 s on 4 vCPUs (AMD EPYC).", "r²SCAN single point with band energies, 4 runs (10 atoms, 192 k-points): from 9 s (bands at 100 k-points) to 13 s (bands at 320 k-points) on 16 vCPUs (AMD EPYC), summing to 46 s.", "BoltzTraP2, band interpolation and Boltzmann transport, 3 runs (10 atoms, 4 bands): from 6 s (100 irreducible k-points) to 7 s (240 irreducible k-points) on 4 vCPUs (AMD EPYC), summing to 20 s.", "Together these used 15 vCPU-minutes."]}}